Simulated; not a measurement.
{"formula": "MnCl4", "space_group": "P2/c", "property": "refractive index and optical absorption", "method": {"name": "r²SCAN+U+rVV10 by independent particles, moved to HSE06's gap, without excitons, local fields, phonons or spin–orbit coupling", "program": "dft", "known_error": "We have no test on magnets, and in our tests on 54 other crystals with direct gaps over 1.2 eV, it missed the refractive index measured below the gap by 3% on average."}, "notes": ["The onsets share the error of HSE06's gap. In our tests on 44 magnetic insulators of 3d metals, HSE06 missed the measured gap, mostly an edge of absorption, by 0.7 eV on average, and was usually too wide.", "Coordinates of k are in the reciprocal axes of the conventional cell.", "The remaining notes are on the crystal's structure and ground state.", "In our tests on five chlorides and bromides, the gap in r²SCAN with a U was up to 1.5 eV too narrow.", "r²SCAN+U+rVV10 can choose the wrong magnetic order, or give one to a crystal that really has none."], "caution": "Some of these results are doubtful; see the notes after them.", "values": {"refractive_index_at_long_wavelengths": 2.44, "electronic_permittivity": 5.95, "refractive_index_at_589_nm": 2.84, "refractive_index_at_589_nm_by_polarisation": {"at 10° from a": 2.38, "along b": 3.08, "at 29° from c": 3.06}, "birefringence_at_long_wavelengths": 0.118, "birefringence_at_589_nm": 0.707, "abbe_number": null, "onset_of_direct_absorption_at_1_per_μm_eV": 1.77, "onset_above_band_gap_eV": 0.16, "onset_of_direct_absorption_at_10_per_μm_eV": 1.92, "direct_absorption_at_589_nm_per_μm": 15, "efficiency_of_an_ideal_solar_cell_0.5_μm_thick_by_direct_absorption_percent": 24.7}, "structure": {"cell": {"a": 5.944, "b": 6.913, "c": 5.868, "beta": 108.48}, "sites": [["Mn", "2e", 0, 0.1388, 0.25], ["Cl", "4g", 0.226, 0.115, 0.9975], ["Cl", "4g", 0.244, 0.354, 0.4665]], "relaxed_in": "r²SCAN+U+rVV10 (U = 1.7 eV on Mn)", "starting_structure": "a calculated one, made by putting other elements into a structure from the Materials Project or the Crystallography Open Database and relaxing it with the learned potential PET-OMat"}, "ground_state": {"method": "r²SCAN+U+rVV10", "program": "dft", "energy_above_hull_meV_per_atom": 67, "magnetic_order": "ferromagnetic"}, "notes_on_the_results": {"notes": ["Every transition is moved up by 0.92 eV, which makes the least direct gap 1.75 eV, as in HSE06. The band gap in HSE06 is 1.61 eV, and without a phonon or the flip of a spin nothing is absorbed between the two.", "The transition across r²SCAN+U+rVV10's least direct gap, at a point near k = (0.27, 0.5, −0.19), is weak: its Kane energy 2|p|²/m is 0.05 eV, as a mean over polarisations. The first transition at that point whose mean Kane energy is 1 eV or more lies 2.47 eV higher.", "The polarisations' onsets lie close together: their spread, from where one reaches 1 per μm to where all do, is 0.05 eV.", "Up to 9 eV, the mean ε₂, smoothed by 0.1 eV, has peaks of 7.7 at 2.5 eV, 7.0 at 4.5 eV, 2.6 at 6.2 eV and 1.3 at 7.9 eV.", "Light of 589 nm lies above the direct gap, so the index there is the real part of a complex one, which we haven't tested and which can change fast with the wavelength. The mean index doesn't rise from 656 nm to 486, where it is 3.23 and 2.85, so it has no Abbe number.", "Sunlight (AM1.5G) offers 25.1 mA/cm² above the band gap of 1.61 eV, of which a film 500 nm thick on a mirror, with no reflection at its front, absorbs 20.5 by direct transitions. With only the radiative loss of a perfect absorber with that gap, a film's efficiency would be 24.7%. That is as uncertain as the absorption near the edge.", "The shift exceeds the gap that it corrects, so the strength of the absorption near the edge is uncertain. Where that absorption is strong, the index is uncertain too, even at long wavelengths. In a magnet one shift for all transitions is crude, and those within an ion's own shell, which colour many such crystals, are missing. Local fields would lower the index and the absorption most for light polarised perpendicular to its chains."]}, "run_times": {"this_property": ["HSE06 single point with band energies (10 atoms, 36 k-points, bands at 13 k-points, spin-polarised): 31 s on 16 vCPUs (AMD EPYC).", "r²SCAN+U+rVV10 single point with independent-particle optics (10 atoms, 224 k-points, 99 bands, k·p interpolation between the k-points, spin-polarised): 53 s on 16 vCPUs (Intel Xeon).", "r²SCAN+U+rVV10 single point with independent-particle optics (10 atoms, 224 k-points, 1 k-point for the optics, 26 empty bands, spin-polarised): 24 s on 16 vCPUs (AMD EPYC).", "Together these used 29 vCPU-minutes."]}}